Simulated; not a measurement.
{"formula": "CaZn3O4", "space_group": "Cm", "property": "point defect", "of": {"defect": "interstitial O"}, "method": {"name": "HSE06 supercell at one k-point, with the atoms held where r²SCAN left them after a search in PBEsol, and corrected for its size", "program": "VASP 6.6.1, with our DFT code for the band gap and the permittivities, and pydefect 0.10.1 for the correction"}, "notes": ["Charges from +2 to −2 were calculated, in a supercell of 72 atoms whose images lie 10.1 Å apart. There, at one mean-value k-point, away from Γ, VASP relaxed 20 defect structures with PBEsol, and then, with r²SCAN, the best at each charge that the defect held. A relaxation stops, often at its first step in the second functional, once it is predicted to gain under 4 meV more in the first or 8 meV in the second, and that gain is counted. One that runs out of steps may have up to 50 meV left. The size correction (after Kumagai and Oba) uses a static permittivity of 8.8 to 9.5 by axis.", "Each charge's spin was chosen at a k-point that splits degenerate levels, and in PBEsol unless another came close there, so a higher one may be the true one. Only its likeliest places were calculated, so a lower one may have been missed. Only the nearest neighbours are listed, so longer bonds may be left out.", "The remaining notes are on the crystal's structure and ground state.", "The gap of an oxide of Zn, Cd, In or tetravalent Sn in r²SCAN is often half the real one."], "caution": "Some of these results are doubtful; see the notes after them.", "values": {"host_band_gap_eV": 3.02, "stable_charges": [1, 0, -2], "transition_levels": [{"charges": "+1/0", "above_valence_band_eV": 0.84, "below_conduction_band_eV": 2.18}, {"charges": "0/-2", "above_valence_band_eV": 2.53, "below_conduction_band_eV": 0.5}]}, "structure": {"cell": {"a": 12.103, "b": 3.374, "c": 5.784, "beta": 117.89}, "sites": [["Ca", "2a", 0, 0, 0], ["Zn", "2a", 0.2402, 0, 0.8913], ["Zn", "2a", 0.5006, 0, 0.4877], ["Zn", "2a", 0.7557, 0, 0.4133], ["O", "2a", 0.0552, 0, 0.6887], ["O", "2a", 0.3087, 0, 0.2922], ["O", "2a", 0.5742, 0, 0.2545], ["O", "2a", 0.7935, 0, 0.7895]], "relaxed_in": "r²SCAN", "starting_structure": "a calculated one from the Alexandria database"}, "ground_state": {"method": "r²SCAN", "program": "our DFT code", "energy_above_hull_meV_per_atom": 100, "magnetic_order": "none"}, "notes_on_the_results": {"notes": ["VASP then ran HSE06 on five of the defect's structures and on the perfect cell, with the atoms held. Those are the states that were stable in r²SCAN or might become so, and the hybrid hasn't tested any other charge. The valence-band top is the perfect cell's highest level, moved by r²SCAN's step from its k-point to the true top, and the gap of 3.0 eV is HSE06's by our DFT code.", "As the Fermi level rises through the gap, the defect's charge goes from +1 to 0, then −2. (+1/0) lies 0.84 eV above the valence-band top and 2.18 eV below the conduction-band bottom. (0/−2) lies 2.53 eV above the valence-band top and 0.50 eV below the conduction-band bottom. It takes more than one electron at once (negative U), and there the charge −1 lies 0.30 eV higher.", "Counting from the valence-band top, the study from r²SCAN's energies, in the same gap, has (+1/0) at 0.93 eV; (0/−2) at 2.34 eV.", "At a charge of −2, it has 3 Zn at 1.92 to 2.09 Å and 2 Ca at 2.32 Å, and one O atom has moved 0.9 Å away from it. At a charge of 0, it has 1 O at 1.50 Å, and one O atom has moved 0.7 Å away from it. At a charge of +1, with one unpaired electron and 84% of the atoms' spin on two O, it has 1 O at 1.37 Å, and one O atom has moved 0.7 Å away from it.", "At a charge of +1, HSE06 leaves a force of 1.6 eV/Å, net of any in the perfect cell, on an atom, so that state might gain up to some tenths of an eV by relaxing.", "HSE06 often makes so wide a gap too narrow, by a few tenths of an eV or, in the widest, by over 2 eV, so levels may lie further from one edge or both than is given, and one just inside the true gap may be missed.", "The remaining notes are on the crystal's structure and ground state.", "Learned potentials relaxed some other structures of this formula and put them higher, and DFT didn't calculate them, so one may still be lower."], "on_the_method": {"known_error": "This sort of defect wasn't checked systematically, but donors' levels deeper than 0.1 eV were 0.3 eV from measured ones on average, and anion vacancies' 0.5 eV."}}, "run_times": {"this_property": ["Our DFT code, r²SCAN single point (8 atoms, 96 k-points): 8 s on 4 vCPUs (AMD EPYC).", "Our DFT code, HSE06 single point with band energies (8 atoms, 108 k-points, bands at 1 k-point): 39 s on 16 vCPUs (AMD EPYC).", "Our DFT code, r²SCAN single point with band energies (8 atoms, 225 k-points, bands at 4 k-points): 11 s on 4 vCPUs (AMD EPYC).", "Our DFT code, r²SCAN DFPT Γ-point phonons, permittivity and Born charges with their ground state (8 atoms, 135 k-points, further k-points of its own for the field's response): 37 s on 16 vCPUs (AMD EPYC).", "pydefect, finite-size charge corrections, 27 runs: 2 to 4 s each on 4 vCPUs (Intel Xeon), summing to 57 s.", "Its runs, timed or not, include those on the perfect crystal, and the semilocal search for the defect's structures."]}}